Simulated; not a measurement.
{"formula": "Mn3Fe2Si3", "space_group": "P6_3/mcm", "property": "relaxed structure and formation energy", "method": {"name": "r²SCAN", "program": "dft", "known_error": "On magnetic metals in our tests, it missed measured formation enthalpies by 0.08 eV per atom and volumes by 2% on average. Its competing phases and elements may have used one too. Put on one zero, their energies agreed within 0.13 meV per atom in nine of ten, but about one magnetic run in fifty ended in another state."}, "notes": ["A learned potential took the relaxation's first steps, and DFT finished it. No distortion of lower symmetry was looked for, except any that an order of spins or orbitals brings, so the crystal may be unstable against one.", "The hull is built from a list of measured and predicted phases of these elements, in the same method. Most of those were relaxed by a learned potential and then loosely by DFT, which in a few left the potential's cell as it was.", "In our tests the cohesive energies of 22 transition metals missed by 0.4 eV per atom on average, and a compound carries its elements' errors in proportion.", "The states at the Fermi level are averaged over about 0.1 eV.", "The formation energy is relative to antiferromagnetic δ-Mn (lower in r²SCAN than its usual form), ferromagnetic bcc Fe and diamond Si.", "Our list of phases has no other structure of this formula, so none was compared.", "r²SCAN puts the magnetic metals Cr, Fe and Co too low in energy beside many of their compounds, so one that has been made can seem unstable, most of all where that element is among its competing phases. In our tests, the formation energies of CoSb, Co₂P, Zr₂Co, HfCo₂, FeGe, FeSi and Cr₃Si lay about 0.1 to 0.2 eV per atom above measured ones, but those of Pt's alloys with Cr or Fe (CrPt₃, FePt, FePt₃ and Fe₃Pt) lay about as far below.", "r²SCAN can give a metal moments that are too large, or that the real one lacks, and can choose the wrong order.", "r²SCAN's large moments on Mn made several metals' volumes over 5% too large in our tests."], "values": {"formation_energy_eV_per_atom": -0.366, "energy_above_hull_meV_per_atom": 0, "cohesive_energy_eV_per_atom": 4.49, "band_gap_eV": 0.0, "states_at_fermi_level_per_eV_per_atom": 0.39, "unenhanced_sommerfeld_coefficient_mJ_per_K2_per_mol_of_atoms": 0.92, "density_g_per_cm3": 6.15, "volume_Å3_per_atom": 12.18, "magnetic_order": "ferromagnetic", "kind_of_order_is_decided_in_this_method": true, "net_moment_μB_per_formula_unit": 12.91, "dimensions_of_bonding": 3, "is_polar": false, "nearest_neighbours_Å": {"Fe–Fe": 2.35, "Fe–Si": 2.41, "Mn–Si": 2.42}, "neighbours": {"Mn": "5 Si (2 at 2.42, 1 at 2.49 and 2 at 2.61 Å), 6 Mn (2 at 2.86 and 4 at 2.87 Å) and 4 Fe at 2.94 Å", "Fe": "2 Fe at 2.35 Å, 6 Si at 2.41 Å and 6 Mn at 2.94 Å", "Si": "4 Fe at 2.41 Å, 5 Mn (2 at 2.42, 1 at 2.49 and 2 at 2.61 Å) and 2 Si at 2.71 Å"}, "lowest_mixture_of_other_formulas": [{"formula": "MnFeSi", "space_group": "Pnma", "share_of_atoms": 0.656, "formation_energy_eV_per_atom": -0.352, "structure_is_by_analogy": true}, {"formula": "Mn5Si3", "space_group": "P6_3/mcm", "share_of_atoms": 0.25, "formation_energy_eV_per_atom": -0.378, "structure_is_from": "the Materials Project"}, {"formula": "FeSi2", "space_group": "Cmce", "share_of_atoms": 0.094, "formation_energy_eV_per_atom": -0.284, "structure_is_from": "the Materials Project"}], "energy_above_that_mixture_meV_per_atom": -14}, "structure": {"cell": {"a": 6.919, "c": 4.702}, "sites": [["Mn", "6g", 0.2384, 0, 0.25], ["Fe", "4d", "1/3", "2/3", 0], ["Si", "6g", 0.5978, 0, 0.25]], "relaxed_in": "r²SCAN", "before_relaxation": {"source": "a calculated one from the Open Quantum Materials Database", "space_group": "P6_3/mcm", "cell": {"a": 6.833, "c": 4.693}, "sites": [["Mn", "6g", 0.2373, 0, 0.25], ["Fe", "4d", "1/3", "2/3", 0], ["Si", "6g", 0.5991, 0, 0.25]]}}, "notes_on_the_results": {"notes": ["The relaxed crystal is itself among the listed phases, one from OQMD."]}, "run_times": {"relaxation_and_ground_state": ["r²SCAN single point, 11 runs (16 atoms, spin-polarised): from 14 s (80 k-points) to 48 s (200 k-points, light settings) on 4 vCPUs (AMD EPYC), summing to 5.9 min.", "r²SCAN single point, 9 runs (spin-polarised): from 9 s (16 atoms, 200 k-points, light settings) to 72 s (32 atoms, 144 k-points, light settings) on 16 vCPUs (AMD EPYC), summing to 4.5 min.", "r²SCAN relaxation, 3 runs (spin-polarised): from 21 s (16 atoms, 288 k-points, 6 steps) to 41 s (16 atoms, 288 k-points, 7 steps) on 16 vCPUs (AMD EPYC), summing to 95 s.", "r²SCAN single point with band energies (16 atoms, 704 k-points, bands at 120 k-points, spin-polarised): 26 s on 16 vCPUs (AMD EPYC).", "Together these used 2.1 vCPU-hours."]}}